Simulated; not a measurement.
{"formula": "Cs3MnO4", "space_group": "Imm2", "property": "orbital make-up of the electronic states", "method": {"name": "r²SCAN+U (U = 1.7 eV on Mn), with Löwdin's projections of the states", "program": "our DFT code", "known_error": "In our tests on eleven compounds of Cr to Ni, VASP's U, which acts on other orbitals than our DFT code's, gave the d states 1 to 9 points more of the valence edge, in one made the lowest empty state another band's, and moved the d states' centre up by up to 0.4 eV and the anion's p down by up to 0.6 in the five where those were compared, while another choice of orbitals often changes a share by 10 to 60% of itself."}, "notes": ["Our DFT code projects the states on free atoms' orbitals, made orthogonal by Löwdin's method, and our own script averages over energy, so counts and shares are approximate.", "A shell's centre is the mean energy of the middle 80% of its filled states, over all its element's atoms, and its marks are the means around their 10% and 90% points. Its count includes its share of the bonds, so a formally empty shell has one too.", "What a shell has below the lowest energy that is counted, as in the 2s bands of N, O and F, is left out, so its count can be short.", "Energies are from the valence-band top, and states are counted down to −12 eV, or −17 for Cs 5p. A shell may have gaps between its marks, so its centre is a mean and needn't be a level. Weight in a distant band can pull a mark far out, and the centre too.", "The U lowers the filled states of the shell that it acts on and raises the empty ones, so these figures depend on its size.", "The shares of the highest filled and the lowest empty state are means over any states that are degenerate with them. Those within 0.3 eV can differ, since a flatter band nearby can outweigh that state.", "The rest of the states lies in shells that aren't named, such as most elements' outer s, or in no orbital, as between the atoms. Most metals' empty p shells aren't projected on, so their neighbours' counts and shares take in part of that weight.", "The empty d shell of Cs isn't projected on, so the other atoms' shares take in part of that weight.", "These states are calculated without spin–orbit coupling, which would split Cs 5p.", "The remaining notes are on the crystal's structure and ground state.", "In our tests on oxides, the gap in r²SCAN with a U missed measured ones by 0.5 eV on average, and was about as often too wide as too narrow.", "r²SCAN+U can choose the wrong magnetic order, or give one to a crystal that really has none."], "caution": "The crystal's structure or ground state is in some doubt; see the notes after the results.", "structure": {"cell": {"a": 6.317, "b": 8.826, "c": 6.728}, "sites": [["Cs", "2a", 0, 0, 0], ["Cs", "4d", 0, 0.2401, 0.5094], ["Mn", "2b", 0, 0.5, 0.9607], ["O", "4c", 0.2829, 0, 0.3119], ["O", "4d", 0, 0.3404, 0.1009]], "relaxed_in": "r²SCAN+U (U = 1.7 eV on Mn)", "starting_structure": "a calculated one, made by putting other elements into a structure from the Materials Project or the Crystallography Open Database and relaxing it with the learned potential PET-OMat"}, "values": {"filled_shells": {"Cs 5p": {"electrons_per_atom": 5.9, "centre_eV": -8.34, "lower_mark_eV": -9.0, "upper_mark_eV": -7.7}, "Mn 3d": {"electrons_per_atom": 4.8, "centre_eV": -4.15, "lower_mark_eV": -5.3, "upper_mark_eV": -0.9}, "O 2p": {"electrons_per_atom": 5.0, "centre_eV": -2.64, "lower_mark_eV": -4.5, "upper_mark_eV": -1.0}}, "shares_within_0.3_eV_of_the_valence_band_top_percent": {"O 2p": 62, "Mn 3d": 32, "the rest": 5}, "shares_within_0.3_eV_of_the_conduction_band_bottom_percent": {"Mn 3d": 48, "O 2p": 42, "the rest": 10}, "shares_of_the_highest_filled_state_percent": {"O 2p": 64, "Mn 3d": 31, "the rest": 4}, "shares_of_the_lowest_empty_state_percent": {"Mn 3d": 49, "O 2p": 40, "the rest": 11}, "other_spins_edge_below_the_valence_band_top_eV": 1.19, "other_spins_edge_above_the_conduction_band_bottom_eV": 0.58, "top_and_bottom_have_opposite_spins": false}, "ground_state": {"method": "r²SCAN+U", "program": "our DFT code", "energy_above_hull_meV_per_atom": 32, "magnetic_order": "ferromagnetic", "kind_of_order_is_decided_in_this_method": false}, "notes_on_the_results": {"notes": ["The highest energy at which Cs 5p holds most of the states is −7.80 eV, and the next band begins 2.40 eV above that.", "The remaining notes are on the crystal's structure and ground state.", "The crystal lies 32 meV per atom above another structure of this formula, one built by analogy with a form of Cs₃NbO₄, in space group Pnma.", "The magnetic order is undecided, since the lowest states are too close to rank with confidence.", "The gap depends on the order: in r²SCAN+U and on the same k-points, another state, with opposed spins and no net moment, has a gap that is 0.09 eV wider.", "The electrons with a U may settle in several states, and this is the lowest that a search found in this cell."]}, "run_times": {"this_property": ["Our DFT code, r²SCAN+U single point with density of states (8 atoms, 5×5×5 k-mesh, 11×11×11 k-mesh for the density of states, spin-polarised): 87 s on 16 vCPUs (Intel Xeon)."]}}